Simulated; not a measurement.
{"formula": "CaFeV(P2O7)2", "space_group": "P1", "property": "magnetic ground state among collinear orders", "method": {"name": "r²SCAN+U (U = 2.5 eV on Fe and 1 eV on V)", "program": "dft", "known_error": "On oxides and halides with a U in our tests, it told rightly whether a magnet has a net moment or is an antiferromagnet in 158 of 184, missed measured ordered moments by 0.3 μB on average, and gave an order to 10 of 11 that really have none. Its competing phases and elements may have used one too. Put on one zero, their energies agreed within 0.13 meV per atom in nine of ten, but about one magnetic run in fifty ended in another state."}, "notes": ["The moments are spins alone, and a site's is that within a sphere whose radius is about 0.4 of its atom's shortest bond.", "A label such as O1 counts that element's sites, in the structure's order.", "In our tests on oxides, the gap in r²SCAN with a U missed measured ones by 0.5 eV on average, and was about as often too wide as too narrow."], "caution": "Some of these results are doubtful; see the notes after them.", "structure": {"cell": {"a": 4.842, "b": 7.149, "c": 7.947, "alpha": 89.17, "beta": 88.82, "gamma": 73.11}, "sites": [["Ca", "1a", -0.0103, -0.0062, 0.0139], ["Fe", "1a", 0.012, 0.0052, 0.5646], ["V", "1a", 0.5688, 0.4749, 0.0732], ["P", "1a", 0.025, 0.6168, 0.8318], ["P", "1a", 0.1817, 0.2548, 0.2743], ["P", "1a", 0.4067, 0.2294, 0.7636], ["P", "1a", 0.5721, 0.8573, 0.3305], ["O", "1a", 0.0679, 0.2372, 0.4486], ["O", "1a", 0.1903, 0.6453, 0.9895], ["O", "1a", 0.1914, 0.1093, 0.7774], ["O", "1a", 0.235, 0.4529, 0.7198], ["O", "1a", 0.3642, 0.0345, 0.2143], ["O", "1a", 0.3749, 0.3855, 0.2626], ["O", "1a", 0.4009, 0.8448, 0.4887], ["O", "1a", 0.5454, 0.231, 0.9355], ["O", "1a", 0.6236, 0.1678, 0.6238], ["O", "1a", 0.6334, 0.6902, 0.2104], ["O", "1a", 0.7598, 0.5554, 0.8751], ["O", "1a", 0.8453, 0.9192, 0.3553], ["O", "1a", 0.9497, 0.293, 0.1392], ["O", "1a", 0.9527, 0.8107, 0.738]], "relaxed_in": "r²SCAN+U (U = 2.5 eV on Fe and 1 eV on V)", "starting_structure": "a calculated one from the Alexandria database"}, "values": {"magnetic_order": "ferrimagnetic", "kind_of_order_is_decided_in_this_method": false, "net_moment_μB_per_formula_unit": 3.0, "magnetisation_T": 0.13, "site_moments_μB": {"Fe": 4.05, "V": -1.54, "O1": 0.08, "O3": 0.05, "O7": 0.07, "O9": 0.07, "O12": 0.07, "O14": 0.05}, "list_of_orders": [{"order": "the ground state's order (spins opposed in none of the Fe–Fe pairs at 4.84 Å, all of the Fe–V pairs at 5.19 Å, all at 5.30 Å and all at 5.56 Å)", "energy_meV_per_magnetic_atom": -3.2}, {"order": "spins opposed in none of the Fe–Fe pairs at 4.84 Å, none of the Fe–V pairs at 5.19 Å, all at 5.30 Å and all at 5.56 Å", "energy_meV_per_magnetic_atom": -3.2}, {"order": "spins opposed in all of the Fe–Fe pairs at 4.84 Å, all of the Fe–V pairs at 5.19 Å, none at 5.30 Å and all at 5.56 Å", "energy_meV_per_magnetic_atom": -2.9}, {"order": "parallel spins", "energy_meV_per_magnetic_atom": 0}]}, "ground_state": {"method": "r²SCAN+U", "program": "dft", "energy_above_hull_meV_per_atom": 18}, "notes_on_the_results": {"notes": ["By their coarse meshes of k-points, the list's energies can be several meV off.", "The magnetic order is undecided, since the lowest states are too close to rank with confidence. One of them has opposed spins and no net moment, and the values are for another. Spins are parallel out to 4.84 Å, and opposed in all of the Fe–V pairs at 5.19 Å and in all at 5.30 Å.", "This is the lowest state found from 17 collinear starts. The list's distances and energies, per Fe or V atom, are from rougher runs with fewer k-points, on the structure relaxed from parallel spins. With the full k-points, and relaxed only where that promised a gain, this state lies 3.2 meV per Fe or V atom below parallel spins. Relaxing this order promised next to no gain, so its structure is the one to which the parallel start relaxed. The list leaves out further states, from −2.4 up.", "The electrons with a U may settle in several states, and this is the lowest that a search found in this cell."]}}